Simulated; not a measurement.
{"formula": "RbHf2Br9", "space_group": "P2/c", "property": "spin–orbit splittings at the band edges", "method": {"name": "r²SCAN with spin–orbit coupling", "program": "dft", "known_error": "In our tests on 11 semiconductors with no atom heavier than tellurium, r²SCAN's split-off energies were typically 5% under the measured ones (in Carrier and Wei, arXiv:cond-mat/0403409), while its gaps are usually too narrow, and its spin splittings have had only one test against measurement (Sakano et al., arXiv:1205.3005)."}, "notes": ["The bands, and so the gap, were made self-consistent with spin–orbit coupling, with no atom moved.", "The crystal has an inversion, which with time reversal keeps every level twofold, so no band's spins are split.", "Coordinates of k are in the reciprocal axes of the conventional cell.", "The remaining notes are on the crystal's structure and ground state.", "The gap of a halide in r²SCAN+rVV10 is typically 25 to 35% too narrow, by our tests."], "structure": {"cell": {"a": 9.884, "b": 6.639, "c": 12.816, "beta": 112.66}, "sites": [["Rb", "2e", 0, 0.0885, 0.25], ["Hf", "4g", 0.3222, 0.2433, 0.6315], ["Br", "2f", 0.5, 0.4535, 0.25], ["Br", "4g", 0.1034, 0.3977, 0.6552], ["Br", "4g", 0.2001, 0.0884, 0.0548], ["Br", "4g", 0.2904, 0.4007, 0.4469], ["Br", "4g", 0.4124, 0.0873, 0.8464]], "relaxed_in": "r²SCAN+rVV10", "starting_structure": "a calculated one from the Materials Project"}, "values": {"r²SCAN_gap_without_the_coupling_eV": 3.36, "r²SCAN_gap_with_the_coupling_eV": 3.29, "valence_top_at": "Γ", "conduction_bottom_at": "zone-boundary point k = (0.5, 0, 0)", "valence_spin_splitting_meV": 0, "valence_spin_splitting_coefficient_α_eV_Å": 0, "conduction_spin_splitting_meV": 0, "conduction_spin_splitting_coefficient_α_eV_Å": 0}, "ground_state": {"method": "r²SCAN+rVV10", "program": "dft", "energy_above_hull_meV_per_atom": 3, "magnetic_order": "none"}, "notes_on_the_results": {"notes": ["Without the coupling, neither edge is a threefold level that lies clear of the other bands, so no split-off energy is given."]}, "run_times": {"this_property": ["r²SCAN single point (24 atoms, 12 k-points): 20 s on 4 vCPUs (AMD EPYC).", "r²SCAN single point (24 atoms, 48 k-points): 9 s on 16 vCPUs (AMD EPYC).", "r²SCAN single point with band energies, 3 runs (24 atoms, 12 k-points): from 10 s (bands at 15 k-points) to 27 s (bands at 44 k-points) on 16 vCPUs (AMD EPYC), summing to 59 s.", "r²SCAN+SOC single point with band energies (24 atoms, 12 k-points, with a search for the band edges over many further k-points): 37 s on 16 vCPUs (AMD EPYC).", "Together these used 29 vCPU-minutes."]}}